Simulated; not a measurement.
{"formula": "Na2TlSbF6", "space_group": "R3", "property": "refractive index and optical absorption", "method": {"name": "r²SCAN by independent particles, moved to HSE06's gap, without excitons, local fields, phonons or spin–orbit coupling", "program": "dft", "known_error": "In our tests on 54 crystals with direct gaps over 1.2 eV, it missed the refractive index measured below the gap by 3% on average, while Abbe numbers were about a quarter too high, and absorption near the edge was often only half the measured."}, "notes": ["If p, d or f levels of Tl and Sb form a band edge, spin–orbit coupling mixes them, which can brighten a weak or forbidden transition, though not one that parity forbids.", "The onsets rest on HSE06's gap, which is too narrow in such halides, and leave out excitons, which lower a real edge and so take back part of that error. In our tests on five, that gap lay from 1.5 eV under the measured edge of absorption to 0.3 above it.", "In our tests on five halides of Tl or Pb, HSE06's gap with the coupling was 0.4 to 1.0 eV narrower than the measured one.", "Coordinates of k are in the reciprocal axes of the conventional cell.", "The remaining notes are on the crystal's structure and ground state.", "Without spin–orbit coupling, the gap in r²SCAN of a halide of Tl or Pb is typically about 10% too narrow.", "With spin–orbit coupling a gap in r²SCAN is usually too narrow, so it needn't be nearer the real one than the gap without."], "caution": "Some of these results are doubtful; see the notes after them.", "structure": {"cell": {"a": 6.194, "c": 14.801}, "sites": [["Na", "3a", 0, 0, 0], ["Na", "3a", 0, 0, 0.4799], ["Tl", "3a", 0, 0, 0.2486], ["Sb", "3a", 0, 0, 0.6993], ["F", "9b", -0.0344, 0.3495, 0.7261], ["F", "9b", 0.0564, 0.7925, 0.6039]], "relaxed_in": "r²SCAN", "starting_structure": "a calculated one from the Alexandria database"}, "values": {"refractive_index_at_long_wavelengths": 1.64, "electronic_permittivity": 2.68, "refractive_index_at_589_nm": 1.66, "refractive_index_at_589_nm_by_polarisation": {"across c": 1.68, "along c": 1.64}, "birefringence_at_long_wavelengths": 0.034, "birefringence_at_589_nm": 0.037, "abbe_number": 32, "onset_of_direct_absorption_at_1_per_μm_eV": 5.48, "onset_above_band_gap_eV": 0.12, "onset_of_direct_absorption_at_10_per_μm_eV": 5.85, "direct_absorption_at_589_nm_per_μm": 0, "efficiency_of_an_ideal_solar_cell_0.5_μm_thick_by_direct_absorption_percent": 0.0}, "ground_state": {"method": "r²SCAN", "program": "dft", "energy_above_hull_meV_per_atom": 39, "magnetic_order": "none"}, "notes_on_the_results": {"notes": ["Every transition is moved up by 0.83 eV, which makes the least direct gap 5.48 eV, as in HSE06. The band gap in HSE06 is 5.36 eV, and without phonons nothing is absorbed between the two.", "The transition across r²SCAN's least direct gap, at the zone-boundary point k = (0, 0.5, 1), is weak: its Kane energy 2|p|²/m is 0.73 eV, as a mean over polarisations (0.86 across c and 0.46 along c). The first transition at that point whose mean Kane energy is 1 eV or more lies 0.60 eV higher.", "The polarisations' onsets lie close together: their spread, from where one reaches 1 per μm to where all do, is 0.02 eV.", "Up to 12 eV, the mean ε₂, smoothed by 0.1 eV, has peaks of 3.7 at 6.8 eV, 2.9 at 8.2 eV and 3.0 at 8.7 eV.", "Spin–orbit coupling, which is left out, narrows the least direct gap by 0.13 eV, and may move the onsets by as much.", "The remaining notes are on the crystal's structure and ground state.", "The crystal's relaxation moved far from the starting structure."]}, "run_times": {"this_property": ["HSE06 single point with band energies (10 atoms, 3×3×3 k-mesh, bands at 4 k-points): 14 s on 16 vCPUs (Intel Xeon).", "r²SCAN single point with independent-particle optics (10 atoms, 5×5×5 k-mesh, 78 bands, k·p interpolation between the k-points): 32 s on 4 vCPUs (Intel Xeon).", "r²SCAN single point with independent-particle optics (10 atoms, 5×5×5 k-mesh, 1 k-point for the optics, 21 empty bands): 19 s on 4 vCPUs (Intel Xeon).", "Together these used 7.1 vCPU-minutes."]}}